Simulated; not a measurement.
{"formula": "LaY3", "space_group": "R-3m", "property": "a calculation that gave no result", "of": {"calculation": "the spins' linear response", "settings": {"transition": "Néel", "functional": "r2SCAN"}}, "method": {"name": "the spins' linear response, for the crystal as relaxed in r²SCAN", "program": "dft"}, "notes": ["The remaining notes are on the crystal's structure and ground state.", "r²SCAN can give a metal moments that are too large, or that the real one lacks, and can choose the wrong order."], "structure": {"cell": {"a": 7.38, "c": 26.708}, "sites": [["La", "3a", 0, 0, 0], ["La", "6c", 0, 0, 0.2215], ["Y", "9e", 0.5, 0, 0], ["Y", "18h", 0.1647, 0.8353, 0.5563]], "relaxed_in": "r²SCAN", "starting_structure": "a calculated one from the Alexandria database"}, "ground_state": {"method": "r²SCAN", "program": "dft", "energy_above_hull_meV_per_atom": 23, "magnetic_order": "antiferromagnetic"}, "notes_on_the_results": {"notes": ["The calculation in r²SCAN gave no ordering temperature. The response couldn't be completed, as happens where a moment dies on the finer mesh or the state is unstable, so there are no values."]}, "run_times": {"this_calculation": ["r²SCAN single point (12 atoms, 49 k-points, spin-polarised, light settings): 24 s on 4 vCPUs (AMD EPYC).", "r²SCAN single point with exchange couplings, stopped by an error (12 atoms, 245 k-points, spin-polarised): 3.2 min on 16 vCPUs (AMD EPYC).", "Together these used 53 vCPU-minutes."]}}